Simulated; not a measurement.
{"formula": "Cs3La2TbSe6", "space_group": "C2/m", "property": "orbital make-up of the electronic states", "method": {"name": "r²SCAN+rVV10, with Löwdin's projections of the states", "program": "our DFT code", "known_error": "In our tests on 61 crystals, our DFT code and VASP agreed within 0.05 eV on a centre and 1 point on a share nine times in ten, but another choice of orbitals often changes a share by 10 to 60% of itself, and typically moves a centre by 0.1 eV, or by 0.3 for an early metal's d and 0.7 for a metal's p."}, "notes": ["Our DFT code projects the states on free atoms' orbitals, made orthogonal by Löwdin's method, and our own script averages over energy, so counts and shares are approximate.", "A shell's centre is the mean energy of the middle 80% of its filled states, over all its element's atoms, and its marks are the means around their 10% and 90% points. Its count includes its share of the bonds, so a formally empty shell has one too.", "Energies are from the valence-band top, and states are counted down to −12 eV, or −17 for Cs 5p, La 5d, Tb 5d and Se 4p. A shell may have gaps between its marks, so its centre is a mean and needn't be a level. Weight in a distant band can pull a mark far out, and the centre too.", "The shares of the highest filled and the lowest empty state are means over any states that are degenerate with them. Those within 0.3 eV can differ, since a flatter band nearby can outweigh that state.", "The rest of the states lies in shells that aren't named, such as most elements' outer s, or in no orbital, as between the atoms. Most metals' empty p shells aren't projected on, so their neighbours' counts and shares take in part of that weight.", "The empty d shell of Cs isn't projected on, so the other atoms' shares take in part of that weight.", "The d shells of La and Tb are wide enough to take in part of the neighbours' states, so their weight in the filled states can be too high.", "The f shell of La is empty in the free atom, so its count is mixed in from other states, and its weight in the filled states depends much on the projection.", "These states are calculated without spin–orbit coupling, which would split Cs 5p and Se 4p.", "The remaining notes are on the crystal's structure and ground state.", "Tb is calculated as trivalent, with its 4f electrons held in the core, so their moment and levels are left out. Its PAW file is pslibrary's, regenerated with an added f projector that was set by agreement with VASP.", "The gap in r²SCAN+rVV10 is usually too narrow, but the 4f levels that are left out, above all Pr's and Tb's, can really lie inside a wide gap, and make the real one narrower still."], "structure": {"cell": {"a": 7.581, "b": 13.128, "c": 8.7, "beta": 106.89}, "sites": [["Cs", "2a", 0, 0, 0], ["Cs", "4g", 0, 0.3311, 0], ["La", "4h", 0, 0.1665, 0.5], ["Tb", "2d", 0, 0.5, 0.5], ["Se", "4i", 0.2421, 0, 0.6918], ["Se", "8j", 0.2246, 0.339, 0.6908]], "relaxed_in": "r²SCAN+rVV10", "starting_structure": "a calculated one from the Alexandria database"}, "values": {"filled_shells": {"Cs 5p": {"electrons_per_atom": 6.0, "centre_eV": -7.97, "lower_mark_eV": -8.3, "upper_mark_eV": -7.8}, "La 5d": {"electrons_per_atom": 1.7, "centre_eV": null, "lower_mark_eV": null, "upper_mark_eV": -0.8}, "La 4f": {"electrons_per_atom": 0.2, "centre_eV": -0.64, "lower_mark_eV": -3.3, "upper_mark_eV": -0.2}, "Tb 5d": {"electrons_per_atom": 1.8, "centre_eV": null, "lower_mark_eV": null, "upper_mark_eV": -0.9}, "Se 4p": {"electrons_per_atom": 4.9, "centre_eV": -1.14, "lower_mark_eV": -2.1, "upper_mark_eV": -0.3}}, "shares_within_0.3_eV_of_the_valence_band_top_percent": {"Se 4p": 90, "La 4f": 4, "La 5d": 2, "the rest": 4}, "shares_within_0.3_eV_of_the_conduction_band_bottom_percent": {"La 5d": 47, "Tb 5d": 18, "Se 4p": 6, "La 4f": 2, "the rest": 27}, "shares_of_the_highest_filled_state_percent": {"Se 4p": 93, "La 4f": 6, "the rest": 2}, "shares_of_the_lowest_empty_state_percent": {"La 5d": 47, "Tb 5d": 19, "Se 4p": 5, "the rest": 29}}, "ground_state": {"method": "r²SCAN+rVV10", "program": "our DFT code", "energy_above_hull_meV_per_atom": 6, "magnetic_order_without_4f_moments": "none"}, "notes_on_the_results": {"notes": ["Part of La 5d lies far down, among the s bands, which pull its lower mark down to −10.5 eV, and can pull its centre too, which comes out at −2.28 eV, so neither is given as a value.", "Part of Tb 5d lies far down, among the s bands, which pull its lower mark down to −10.4 eV, and can pull its centre too, which comes out at −2.24 eV, so neither is given as a value.", "The highest energy at which Cs 5p holds most of the states is −7.70 eV, and the next band begins 5.05 eV above that."]}, "run_times": {"this_property": ["Our DFT code, r²SCAN+rVV10 single point with density of states (12 atoms, 48 k-points, 567-point k-mesh for the density of states): 71 s on 16 vCPUs (Intel Xeon)."]}}